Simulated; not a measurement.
{"formula": "K3Na3VI8", "space_group": "R-3m", "property": "magnetic ground state among collinear orders", "method": {"name": "r²SCAN+U+rVV10 (U = 1 eV on V)", "program": "dft", "known_error": "On oxides and halides with a U in our tests, it told rightly whether a magnet has a net moment or is an antiferromagnet in 158 of 184, missed measured ordered moments by 0.3 μB on average, and gave an order to 10 of 11 that really have none. Its competing phases and elements may have used any of our builds. Put on one zero, their energies agreed within 0.13 meV per atom in nine of ten, but about one magnetic run in fifty ended in another state."}, "notes": ["The moments are spins alone, and a site's is that within a sphere whose radius is about 0.4 of its atom's shortest bond.", "The values with spin–orbit coupling rest on a further run, with no atom moved and the spins started along c. All the others leave it out.", "In our tests on five chlorides and bromides, the gap in r²SCAN with a U was up to 1.5 eV too narrow."], "caution": "Some of these results are doubtful; see the notes after them.", "values": {"magnetic_order": "ferromagnetic", "kind_of_order_is_decided_in_this_method": false, "net_moment_μB_per_formula_unit": 3.0, "magnetisation_T": 0.06, "site_moments_μB": {"V": 2.74}, "with_spin_orbit": {"sizes_of_spin_moments_μB": {"V": 2.74}, "net_spin_moment_μB_per_formula_unit": 3.0}, "without_it_on_the_same_k_points": {"sizes_of_spin_moments_μB": {"V": 2.74}, "net_spin_moment_μB_per_formula_unit": 3.0}, "list_of_orders": [{"order": "spins opposed in 2/3 of the V–V pairs at 9.15 Å and 2/3 at 9.57 Å", "energy_meV_per_magnetic_atom": -0.2}, {"order": "spins opposed in 2/3 of the V–V pairs at 9.15 Å and 1/3 at 9.57 Å", "energy_meV_per_magnetic_atom": -0.2}, {"order": "spins opposed in none of the V–V pairs at 9.15 Å and all at 9.57 Å", "energy_meV_per_magnetic_atom": -0.1}, {"order": "parallel spins", "energy_meV_per_magnetic_atom": 0}]}, "structure": {"cell": {"a": 9.151, "c": 23.944}, "sites": [["K", "9d", 0.5, 0, 0.5], ["Na", "9e", 0.5, 0, 0], ["V", "3a", 0, 0, 0], ["I", "6c", 0, 0, 0.2585], ["I", "18h", 0.153, 0.847, 0.0688]], "relaxed_in": "r²SCAN+U+rVV10 (U = 1 eV on V)", "starting_structure": "a calculated one from the Alexandria database"}, "ground_state": {"method": "r²SCAN+U+rVV10", "program": "dft", "energy_above_hull_meV_per_atom": 30}, "notes_on_the_results": {"notes": ["By their coarse meshes of k-points, the list's energies can be several meV off.", "The magnetic order is undecided, since the lowest states are too close to rank with confidence. One of them has opposed spins and no net moment, and the values are for another. The spins lie 9.2 Å or more apart and hardly couple, so they would be paramagnetic at all but the lowest temperatures.", "No state is clearly lower than this one, of those found from five collinear starts. The list's distances and energies, per V, are from rougher runs with fewer k-points, on the structure relaxed from parallel spins. With the full k-points, and relaxed only where that promised a gain, the best other state lies 0.2 meV per V lower. That is so slight that parallel spins are shown by convention. The gap depends on the order: in r²SCAN+U+rVV10 and on the same k-points, another state, with opposed spins and no net moment, has a gap that is 0.08 eV wider. The list leaves out the state without moments, which lies at +3283."]}}